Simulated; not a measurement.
{"formula": "Y4CPS2", "space_group": "P2/m", "property": "Bader charges", "method": {"name": "r²SCAN, with Bader's analysis of the density", "program": "our DFT code", "known_error": "In our tests on over 100 crystals, our DFT code's and VASP's mean charges of an element differed by 0.01 e in the median, and by about 0.3 e at most, in perchlorates, where our DFT code's match a calculation with all the electrons."}, "notes": ["Sites are numbered by element in the order of the structure's list, and are given only where an element's atoms differ by 0.05 e or more.", "A Bader charge is not an oxidation state: in a salt it's usually smaller, and in an alloy it also counts how the atoms share the space.", "Our own script averages the atoms' charges, and gives any maximum of the density on a bond between two like atoms of a non-metal or metalloid to those atoms.", "Electrons between the atoms, as in an electride, count as an atom's unless the density has a maximum there."], "values": {"mean_charges_e": {"Y": 1.84, "C": -2.32, "P": -1.96, "S": -1.53}, "charges_of_unlike_sites_e": {"S1": -1.56, "S2": -1.5}, "mean_basin_volumes_Å3": {"Y": 14.7, "C": 22.3, "P": 28.4, "S": 27.6}}, "structure": {"cell": {"a": 6.718, "b": 3.841, "c": 6.76, "beta": 109.03}, "sites": [["Y", "2m", 0.2372, 0, 0.7707], ["Y", "2n", 0.224, 0.5, 0.2205], ["C", "1a", 0, 0, 0], ["P", "1e", 0.5, 0.5, 0], ["S", "1f", 0, 0.5, 0.5], ["S", "1g", 0.5, 0, 0.5]], "relaxed_in": "r²SCAN", "starting_structure": "a calculated one from the Alexandria database"}, "ground_state": {"method": "r²SCAN", "program": "our DFT code", "energy_above_hull_meV_per_atom": 29, "magnetic_order": "none"}, "run_times": {"this_property": ["Our DFT code, r²SCAN single point with Bader charges (8 atoms, 560 k-points): 9 s on 16 vCPUs (AMD EPYC)."]}}